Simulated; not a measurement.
{"formula": "Ca2VO3", "space_group": "P-3m1", "property": "magnetic ordering temperature, exchange couplings and magnons", "method": {"name": "r²SCAN linear response, with a classical Monte Carlo", "program": "The DFT code and UppASD 6.0.2"}, "notes": ["These values belong to the calculated collinear order, which may well not be the real one, and another order would have others.", "The spins are turned slightly, with all the electrons free to relax, and the energy is mapped on E = −Σ J e·e over pairs of unit vectors, so a positive J favours parallel spins.", "The response leaves out the U with which the crystal was relaxed.", "The model leaves out anisotropy, which can hold a collinear order against a small gain.", "The Curie–Weiss temperature is much rougher than an ordering temperature, and can have the wrong sign where couplings compete.", "A coupling's neighbours are the number of such pairs that an atom of its first site has, on average.", "With the same couplings, quantum spins S would have mean-field and Curie–Weiss temperatures (S + 1)/S times as large as these classical ones.", "The remaining notes are on the crystal's structure and ground state.", "In our tests on oxides, the gap in r²SCAN with a U missed measured ones by 0.5 eV on average, and was about as often too wide as too narrow.", "r²SCAN+U can choose the wrong magnetic order, or give one to a crystal that really has none."], "caution": "Some of these results are doubtful; see the notes after them.", "structure": {"cell": {"a": 3.285, "c": 7.888}, "sites": [["Ca", "2d", "1/3", "2/3", 0.3215], ["V", "1a", 0, 0, 0], ["O", "1b", 0, 0, 0.5], ["O", "2d", "1/3", "2/3", 0.8547]], "relaxed_in": "r²SCAN+U (U = 1 eV on V)", "starting_structure": "a calculated one from the Open Quantum Materials Database"}, "values": {"neel_temperature_K": null, "mean_field_temperature_K": null, "curie_weiss_temperature_K": -649, "model_keeps_the_order": false, "magnon_bandwidth_meV": null, "mean_spins_with_what_they_induce_μB": {"V": 2.84}, "chief_couplings": [{"pair": "V–V", "distance_Å": 3.29, "neighbours": 6, "spins": "67% opposed", "J_meV": {"from": -35.5, "to": -22.8}}, {"pair": "V–V", "distance_Å": 5.69, "neighbours": 2, "spins": "parallel", "J_meV": 0.3}, {"pair": "V–V", "distance_Å": 5.69, "neighbours": 4, "spins": "half opposed", "J_meV": -0.03}, {"pair": "V–V", "distance_Å": 6.57, "neighbours": 6, "spins": "67% opposed", "J_meV": 0.5}, {"pair": "V–V", "distance_Å": 8.54, "neighbours": 12, "spins": "67% opposed", "J_meV": -0.01}]}, "ground_state": {"method": "r²SCAN+U", "program": "dft", "energy_above_hull_meV_per_atom": 27, "magnetic_order": "antiferromagnetic"}, "notes_on_the_results": {"notes": ["In this calculation it is an insulator.", "All of one atom's couplings add up to: V +79.6 meV. In such a sum each counts as positive where it favours this order. The model fades them out between 7 and 14 Å, and each sum is of the faded ones, though the chief couplings are given whole. Pairs that the crystal's symmetry relates have different couplings in this order, which no Heisenberg model on a rigid lattice would give. One cause may be that the order strains the cell, so that the pairs' lengths differ from those listed by up to 0.05 Å. The couplings are therefore averaged, and then add up to: V +56.3 meV. In the model, parallel spins lie 112 meV per spin above this order, with the structure held.", "Cooled in UppASD, the model ends in a spiral or canted state, 14 meV per spin below this order. That gain is 33.4% of the cooled state's energy. In that state the V–V pairs at 3.29 Å that are parallel in this order have a mean cosine of −0.50, and the V–V pairs at 3.29 Å that are opposed in this order have a mean cosine of −0.50. That is for the averaged couplings. With those that were calculated, a small turn lowers this order's energy.", "In a classical Monte Carlo (UppASD) the cooled state orders at 97 K, against 327 K in mean field. Since that state isn't the collinear order that was calculated, neither of its temperatures is given as a value. Couplings from small turns may not hold so far from the calculated order, so they suggest only that turning some spins would lower it. In one direction its order has next to no stiffness, since its layers or chains are hardly coupled or since couplings cancel, and a lone layer or chain of such spins never quite orders. So the Monte Carlo's figure is only an estimate: the temperature at which the order spreads across the finite sample that was simulated, or across one of its layers. Whether and where the real crystal orders would depend on its anisotropy and on quantum fluctuations, which are left out.", "The response is on a k-mesh of 80 points, with a smearing of 0.05 eV.", "The remaining notes are on the crystal's structure and ground state.", "The lowest calculated mixture of competing phases rests on the fitted energy of V, with which that metal's compounds are usually off by 0.1 eV for each of its atoms, and seldom by over 0.3. Alloys and other metal-rich compounds of V are left out in r²SCAN+U, and one of them might lower the mixture.", "A non-collinear magnetic order, of which none was calculated, is likely to be lower.", "In its magnetic order, a distortion shifts atoms by up to 0.03 Å, which is averaged out in the structure that is given."]}, "run_times": {"this_property": ["r²SCAN single point (24 atoms, 48 k-points, spin-polarised, light settings): 8 s on 16 vCPUs (AMD EPYC).", "r²SCAN single point with exchange couplings (24 atoms, 80 k-points, spin-polarised): 5.8 min on 16 vCPUs (Intel Xeon).", "UppASD, classical Heisenberg Monte Carlo temperature scan with the model's ground state (4 spins and 292 couplings per cell, supercells of some thousands of spins): 4.4 min on 2 vCPUs (AMD EPYC).", "Together these used 1.7 vCPU-hours."]}}